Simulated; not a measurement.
{"formula": "SrMg2As2", "space_group": "P-3m1", "property": "Seebeck coefficient against doping and temperature", "of": {"carriers": "electrons"}, "method": {"name": "Boltzmann equation at a constant relaxation time, on HSE06's bands with spin–orbit coupling, as our own script fitted them to its levels and r²SCAN's", "program": "The DFT code and BoltzTraP2 26.3.1"}, "notes": ["BoltzTraP2 interpolated the bands from 342 k-points that symmetry leaves distinct, and misses further points near the edges by about 1 meV.", "Each mass is that of one parabolic band with as many electrons and the same conductivity or Seebeck coefficient.", "The values without an axis are for grains of all orientations side by side.", "While one sign of carrier conducts, the coefficient depends on how the relaxation time changes with energy, and not on its length. The second set of values has scattering in proportion to the density of states, which in doped crystals missed measurements by more, nearly always falling short, and sometimes had the wrong sign.", "The highest power factor is sought among the dopings of 10¹⁷ to 10²¹ per cm³ that give the coefficient the carriers' own sign, and leave the Fermi level within 0.5 eV of the gap.", "Doping only moves the Fermi level in the static crystal's bands, which is crude at 10²¹ per cm³. Phonon drag and polarons are left out, and whether the crystal can be so doped or so heated isn't calculated.", "The remaining notes are on the crystal's structure and ground state.", "The gap in r²SCAN+rVV10 is typically 20 to 30% too narrow, by our tests."], "caution": "Some of these results are doubtful; see the notes after them.", "values": {"net_doping_per_cm3": [1e+18, 1e+19, 1e+20, 1e+21], "seebeck_coefficient_microvolt_per_K": {"300 K": [-529, -332, -150, -36], "600 K": [-616, -418, -225, -69], "900 K": [-665, -467, -271, -98]}, "seebeck_coefficient_with_scattering_by_density_of_states_microvolt_per_K": {"300 K": [-481, -286, -115, -24], "600 K": [-573, -376, -187, -47], "900 K": [-624, -426, -232, -69]}, "seebeck_coefficient_by_axis_microvolt_per_K": {"a": {"300 K": [-528, -332, -149, -35], "600 K": [-614, -416, -224, -68], "900 K": [-663, -465, -269, -97]}, "c": {"300 K": [-538, -341, -161, -48], "600 K": [-636, -438, -246, -82], "900 K": [-686, -488, -292, -104]}}, "conductivity_over_relaxation_time_1e18_per_ohm_m_s": {"300 K": [0.077, 0.77, 7.6, 69], "600 K": [0.074, 0.74, 7.4, 68], "900 K": [0.072, 0.72, 7.1, 66]}, "conductivity_over_relaxation_time_by_axis_1e18_per_ohm_m_s": {"a": {"300 K": [0.11, 1.1, 11, 93], "600 K": [0.1, 1.0, 10, 91], "900 K": [0.099, 0.99, 9.8, 89]}, "c": {"300 K": [0.016, 0.16, 1.6, 21], "600 K": [0.017, 0.17, 1.7, 21], "900 K": [0.018, 0.18, 1.8, 20]}}, "undoped_seebeck_coefficient_microvolt_per_K": {"900 K": -367}, "undoped_seebeck_coefficient_with_scattering_by_density_of_states_microvolt_per_K": {"900 K": -160}, "undoped_seebeck_coefficient_by_axis_microvolt_per_K": {"a": {"900 K": -538}, "c": {"900 K": 447}}, "undoped_conductivity_over_relaxation_time_1e18_per_ohm_m_s": {"900 K": 0.00012}, "undoped_conductivity_over_relaxation_time_by_axis_1e18_per_ohm_m_s": {"a": {"900 K": 0.00015}, "c": {"900 K": 6.3e-05}}, "undoped_carriers_of_each_sign_per_cm3": {"900 K": 1100000000000000.0}, "fermi_level_above_the_conduction_band_bottom_eV": {"300 K": [-0.09, -0.03, 0.05, 0.27], "600 K": [-0.24, -0.12, 0.01, 0.26], "900 K": [-0.41, -0.23, -0.04, 0.25]}, "conductivity_mass_in_electron_masses": {"300 K": [0.37, 0.37, 0.37, 0.41], "600 K": [0.38, 0.38, 0.38, 0.41], "900 K": [0.39, 0.39, 0.4, 0.43]}, "seebeck_mass_in_electron_masses": {"300 K": [1.3, 1.3, 1.3, 1.2], "600 K": [1.3, 1.3, 1.3, 1.2], "900 K": [1.3, 1.3, 1.2, 1.2]}, "highest_power_factor_over_relaxation_time_1e10_W_per_m_K2_s": {"300 K": 17, "600 K": 44, "900 K": 72}, "doping_at_that_power_factor_per_cm3": {"300 K": 1e+20, "600 K": 3e+20, "900 K": 4e+20}, "seebeck_coefficient_at_that_power_factor_microvolt_per_K": {"300 K": -137, "600 K": -144, "900 K": -153}, "gap_of_these_bands_eV": 1.85}, "structure": {"cell": {"a": 4.401, "c": 7.385}, "sites": [["Sr", "1a", 0, 0, 0], ["Mg", "2d", "1/3", "2/3", 0.3715], ["As", "2d", "1/3", "2/3", 0.738]], "relaxed_in": "r²SCAN+rVV10", "starting_structure": "a calculated one from the Materials Project"}, "ground_state": {"method": "r²SCAN+rVV10", "program": "dft", "energy_above_hull_meV_per_atom": 0, "magnetic_order": "none"}, "notes_on_the_results": {"notes": ["The bands are r²SCAN's, corrected by a fit to HSE06's own levels at 44 k-points. Near the edges the fit misses a point that is left out of it by about 2 meV, on average.", "The bands have a gap of 1.85 eV, against a gap of 1.64 eV in r²SCAN with spin–orbit coupling.", "Within 0.3 eV of their bottom, the conduction bands have minima at M (3 valleys). Valleys with a barrier of under 15 meV between them count as one.", "The undoped values hang on the gap, and the coefficient above all on the assumption that electrons and holes have the same relaxation time. At 900 K they hold only for a perfect crystal, since a real one's defects can outnumber so few carriers. At 900 K the coefficient can be tens of μV/K off, since the sums count no state over 18 kT from the Fermi level. At 300 and 600 K the gap is too wide for the sums to give them."], "on_the_method": {"known_error": "In our only tests with gaps over 1 eV in r²SCAN, on three oxides and TiCoSb, whose gaps reach 2.2 eV, it fell short of all 14 measured coefficients, typically by a third."}}, "run_times": {"this_property": ["r²SCAN single point, 2 runs (5 atoms): 6 s (75 k-points) and 7 s (375 k-points) on 4 vCPUs (AMD EPYC).", "r²SCAN single point with band energies, 2 runs (5 atoms, 75 k-points): 7 s (bands at 25 k-points) and 9 s (bands at 69 k-points) on 4 vCPUs (AMD EPYC).", "r²SCAN+SOC single point with band energies, 3 runs (5 atoms, 75 k-points): from 10 s (bands at 12 k-points) to 18 s (bands at 44 k-points) on 4 vCPUs (AMD EPYC), summing to 44 s.", "r²SCAN+SOC single point with band energies, 2 runs (5 atoms, 75 k-points): 16 s (bands at 164 k-points) and 18 s (bands at 154 k-points) on 16 vCPUs (AMD EPYC).", "Gaussian-process model of a hybrid's correction to the bands, 3 runs: 1 to 2 s each on 4 vCPUs (AMD EPYC), summing to 5 s.", "HSE06+SOC single point with band energies, 2 runs (5 atoms, 75 k-points, light settings): 93 s (bands at 14 k-points) and 97 s (bands at 18 k-points) on 16 vCPUs (Intel Xeon).", "BoltzTraP2, band interpolation and Boltzmann transport (5 atoms, 7 bands, 342 irreducible k-points): 8 s on 4 vCPUs (AMD EPYC).", "BoltzTraP2, band interpolation and search for valleys (5 atoms, 7 bands, 342 irreducible k-points): 5 s on 4 vCPUs (AMD EPYC).", "Together these used 66 vCPU-minutes."]}}